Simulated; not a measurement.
{"formula": "LaZn2AsN", "space_group": "Cmcm", "property": "plasma frequency and Fermi velocity", "method": {"name": "r²SCAN", "program": "The DFT code and BoltzTraP2 26.3.1", "known_error": "In our tests on 28 metals, its plasma frequencies missed the measured ones by 13% in the median and were mostly too high, most of all in the magnets Fe and FeSn, at 1.7 and 2.6 times the measured."}, "notes": ["BoltzTraP2 interpolated the bands from 204 irreducible k-points. The sums over the Fermi surface are at 300 K, without spin–orbit coupling. The plasma frequency is Drude's, unscreened. All electrons are taken to have one mean free path λ, which isn't calculated. Correlations that make electrons heavier are left out."], "values": {"plasma_frequency_eV": 5.04, "rms_fermi_velocity_1e5_m_per_s": 10.8, "resistivity_times_mean_free_path_1e-16_ohm_m2": 22.1, "lowest_plasma_frequency_eV": 1.49, "highest_plasma_frequency_eV": 7.19, "resistivity_times_mean_free_path_along_best_axis_1e-16_ohm_m2": 11.0, "resistivity_times_mean_free_path_along_worst_axis_1e-16_ohm_m2": 172}, "structure": {"cell": {"a": 3.826, "b": 11.26, "c": 7.94}, "sites": [["La", "4c", 0, 0.4575, 0.25], ["Zn", "8f", 0, 0.17, 0.0469], ["As", "4c", 0, 0.7317, 0.25], ["N", "4a", 0, 0, 0]], "relaxed_in": "r²SCAN", "starting_structure": "a calculated one from the Alexandria database"}, "ground_state": {"method": "r²SCAN", "program": "dft", "energy_above_hull_meV_per_atom": 68, "magnetic_order": "none"}, "notes_on_the_results": {"notes": ["The plasma frequency is 7.19 eV along c, 4.72 along a and 1.49 along b, with a root mean square of 5.04. On their own k-mesh, these sums have 0.14 states per eV and atom at the Fermi level.", "The resistivity times λ is 11.0 × 10⁻¹⁶ Ω m² along c, 25.6 along a and 172 along b, with a harmonic mean of 22.1."]}, "run_times": {"this_property": ["r²SCAN single point with band energies, 3 runs (10 atoms, 300 k-points): from 7 s (bands at 83 k-points) to 23 s (bands at 320 k-points) on 16 vCPUs (AMD EPYC), summing to 43 s.", "BoltzTraP2, band interpolation and Boltzmann transport, 2 runs (10 atoms, 2 bands): 4 s (83 irreducible k-points) and 4 s (204 irreducible k-points) on 4 vCPUs (AMD EPYC).", "Together these used 12 vCPU-minutes."]}}